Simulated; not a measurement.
{"formula": "PdGe", "space_group": "Pnma", "property": "relaxed structure and ground state", "method": {"name": "PBEsol", "program": "VASP 6.6.1", "in_general": "The crystal is relaxed with density functional theory in VASP, a plane-wave PAW code, using PBEsol, a GGA functional, with spin. DFT starts from a learned potential's guess (PET-MAD or PET-OMat) where that lies near the starting structure, and from the starting structure too where the guess goes far. A few collinear magnetic orders are tried wherever a moment survives, and the relaxation keeps the starting symmetry unless such an order lowers it. All this is at 0 K, for perfectly ordered crystals, without zero-point energy, spin–orbit coupling, a Hubbard U or long-range dispersion forces. VASP gives the energies, forces and stresses, and our own optimiser moves the atoms and the cell, with the stress corrected for the finite cutoff."}, "values": {"volume_Å3_per_atom": 15.83, "density_g_per_cm3": 9.39, "formation_energy_eV_per_atom": -0.512, "band_gap_eV": 0.0, "magnetic_order": "none"}, "structure": {"cell": {"a": 5.747, "b": 3.549, "c": 6.209}, "sites": [["Pd", "4c", 0.0054, 0.25, 0.1893], ["Ge", "4c", 0.1846, 0.25, 0.5795]], "relaxed_in": "PBEsol", "starting_structure": "a measured one from the Crystallography Open Database", "before_relaxation": {"space_group": "Pnma", "cell": {"a": 5.782, "b": 3.481, "c": 6.259}, "sites": [["Pd", "4c", 0.005, 0.25, 0.188], ["Ge", "4c", 0.19, 0.25, 0.575]]}}, "measured": ["Measured at an unlisted temperature: a = 5.782 Å, b = 3.481 Å and c = 6.259 Å (Zeitschrift für Metallkunde 41, 358, 1950; COD 1541126). The relaxed volume is 0.5% larger. In the measured cell, the relaxed fractional coordinates put every atom within 0.05 Å of its measured place."], "notes_on_the_results": {"notes": ["Relaxed PdGe: space group Pnma, 8 atoms in the primitive cell, 15.83 Å³ per atom, 9.39 g/cm³", "Neighbours: Pd has 6 Ge at 2.49 to 2.63 Å and 4 Pd (2 at 2.95 and 2 at 2.97 Å). Ge has 6 Pd at 2.49 to 2.63 Å and 2 Ge at 2.94 Å.", "Formation energy: −0.512 eV per atom, from fcc Pd (space group Fm-3m, ferromagnetic in PBEsol, unlike the real metal) and Ge (space group Fd-3m).", "Magnetism: no moments. No lower state came from starting with parallel spins.", "Band gap (PBEsol): none, so it is a metal. Its electrons could fill whole bands, but these overlap the next by at least 1.90 eV. The density of states at the Fermi level, averaged over about 0.1 eV, is 0.26 per eV per atom."]}, "run_times": {"this_calculation": ["VASP, PBEsol single point, 4 runs (8 atoms): from 31 s (54 k-points, spin-polarised, light settings) to 85 s (180 k-points, spin-polarised, light settings) on 16 vCPUs, summing to 3.4 min.", "The learned potential PET-OMat, finite-difference Hessian to precondition DFT's relaxation, 2 runs (8 atoms): 7 to 13 s each on 4 vCPUs (Intel Xeon).", "VASP, PBEsol relaxation, 2 runs (8 atoms, 4 steps): 2.0 min (160 k-points) and 3.3 min (360 k-points) on 16 vCPUs (Intel Xeon).", "VASP, PBEsol single point with band energies (8 atoms, 360 k-points, bands at 176 k-points): 3.0 min on 16 vCPUs (AMD EPYC).", "Together these used 3.1 vCPU-hours."]}}